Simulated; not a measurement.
{"formula": "BaMoO3", "space_group": "Cm", "property": "magnetic ground state among collinear orders", "method": {"name": "r²SCAN+U (U = 2.7 eV on Mo)", "program": "dft", "known_error": "On oxides and halides with a U in our tests, it told rightly whether a magnet has a net moment or is an antiferromagnet in 158 of 184, missed measured ordered moments by 0.3 μB on average, and gave an order to 10 of 11 that really have none. Its competing phases and elements may have used one too. Put on one zero, their energies agreed within 0.13 meV per atom in nine of ten, but about one magnetic run in fifty ended in another state."}, "notes": ["The moments are spins alone, and a site's is that within a sphere whose radius is about 0.4 of its atom's shortest bond. That holds only a third to three quarters of a 4d or 5d ion's spin.", "A label such as Mo2 counts that element's sites, in the structure's order.", "The gap in r²SCAN+U may be too narrow, but a U on Mo or W can also open a gap in a crystal that is really a metal.", "With a U, an order of the d orbitals can distort a crystal far more than it really does."], "caution": "Some of these results are doubtful; see the notes after them.", "values": {"magnetic_order": "antiferromagnetic", "kind_of_order_is_decided_in_this_method": true, "net_moment_μB_per_formula_unit": 0.0, "site_moments_μB": {"Mo2": [0.87, -0.87], "Mo3": [0.99, -0.99], "Mo1": [0.89, -0.89]}, "list_of_orders": [{"order": "the ground state's order (spins opposed in all of the Mo1–Mo2 pairs at 2.55 Å, none of the Mo1–Mo3 pairs at 3.98 Å and all at 4.05 Å)", "energy_meV_per_magnetic_atom": -10.1}, {"order": "spins opposed in all of the Mo1–Mo2 pairs at 2.55 Å, half of the Mo1–Mo3 pairs at 3.98 Å and all at 4.05 Å", "energy_meV_per_magnetic_atom": -8.9}, {"order": "spins opposed in all of the Mo1–Mo2 pairs at 2.55 Å, half of the Mo1–Mo3 pairs at 3.98 Å and none at 4.05 Å", "energy_meV_per_magnetic_atom": -5.7}, {"order": "spins opposed in all of the Mo1–Mo2 pairs at 2.55 Å, none of the Mo1–Mo3 pairs at 3.98 Å and none at 4.05 Å", "energy_meV_per_magnetic_atom": 0}, {"order": "spins opposed in all of the Mo1–Mo2 pairs at 2.55 Å, all of the Mo1–Mo3 pairs at 3.98 Å and all at 4.05 Å", "energy_meV_per_magnetic_atom": 5.0}]}, "structure": {"cell": {"a": 10.257, "b": 5.889, "c": 8.019, "beta": 115.58}, "sites": [["Ba", "2a", 0, 0, 0], ["Ba", "2a", 0.2111, 0, 0.6348], ["Ba", "2a", 0.429, 0, 0.2773], ["Mo", "2a", 0.592, 0, 0.7829], ["Mo", "2a", 0.7151, 0, 0.1356], ["Mo", "2a", 0.8324, 0, 0.4936], ["O", "2a", 0.4947, 0, 0.9573], ["O", "2a", 0.7038, 0, 0.6361], ["O", "2a", 0.9329, 0, 0.3142], ["O", "4b", 0.1905, 0.2698, 0.3091], ["O", "4b", 0.234, 0.2636, 0.9662], ["O", "4b", 0.4606, 0.2539, 0.6392]], "relaxed_in": "r²SCAN+U (U = 2.7 eV on Mo)", "starting_structure": "a calculated one from the Open Quantum Materials Database"}, "ground_state": {"method": "r²SCAN+U", "program": "dft", "energy_above_hull_meV_per_atom": 107}, "notes_on_the_results": {"notes": ["By their coarse meshes of k-points, the list's energies can be several meV off.", "The crystal's relaxation began in space group R-3m with 15 atoms in the primitive cell, and didn't keep that symmetry.", "The crystal lies 107 meV per atom above another structure of this formula, one built by analogy with a form of SrMoO₃, in space group P4/mmm.", "Another structure of this formula, one from the Materials Project in space group P4/mmm, lies 87 meV per atom below the crystal.", "Spins are opposed in all of the Mo1–Mo2 pairs at 2.55 Å and in all of the Mo2–Mo3 pairs at 2.59 Å. The pairs that O bridges at over 140° are Mo–O–Mo at 3.98 Å (179°), all parallel; and Mo–O–Mo at 4.05 Å (177°), all opposed.", "This is the lowest state found from 25 collinear starts. The list's distances and energies, per Mo, are from rougher runs with fewer k-points, on the structure relaxed from parallel spins. With the two compared states relaxed and with the full k-points, this state lies 12.2 meV per Mo below the state that parallel spins led to. Some spins of a parallel start turned over by themselves, so there is no relaxed parallel state to compare with. The list leaves out further states, from −0.9 up.", "The electrons with a U may settle in several states, and this is the lowest that a search found in this cell. The orbitals with a U have less symmetry than the starting structure, and the atoms were free to follow. A run that starts from free atoms' orbitals, with high parallel spins, ends instead in a metal. That lies 21 meV per atom above the lowest state that a search of the orbitals finds, with both on a starting guess that a learned potential had relaxed and DFT hadn't.", "A U works against bonds between atoms of Mo or W, and favours moments in their place: in our tests with r²SCAN, it removed the pairs of MoO₂'s measured structure, and took the real La₂Mo₂O₇ from 9 to 67 meV per atom above the hull. This crystal has such bonds, so its energy above the hull is probably too high. Here such atoms have moments and lie near enough to bond, so those moments, the structure and any gap may be false."]}}